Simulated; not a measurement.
{"formula": "Rb2LiCl3", "space_group": "Cmcm", "property": "refractive index and optical absorption", "method": {"name": "r²SCAN+rVV10 by independent particles, moved to HSE06's gap, without excitons, local fields, phonons or spin–orbit coupling", "program": "dft", "known_error": "In our tests on 54 crystals with direct gaps over 1.2 eV, it missed the refractive index measured below the gap by 3% on average, while Abbe numbers were about a quarter too high, and absorption near the edge was often only half the measured."}, "notes": ["The onsets rest on HSE06's gap, which is too narrow in such halides, and leave out excitons, which lower a real edge and so take back part of that error. In our tests on five, that gap lay from 1.5 eV under the measured edge of absorption to 0.3 above it.", "The remaining notes are on the crystal's structure and ground state.", "The gap of a halide in r²SCAN+rVV10 is typically 25 to 35% too narrow, by our tests."], "values": {"refractive_index_at_long_wavelengths": 1.6, "electronic_permittivity": 2.57, "refractive_index_at_589_nm": 1.62, "birefringence_at_long_wavelengths": 0.007, "birefringence_at_589_nm": 0.008, "abbe_number": 53, "onset_of_direct_absorption_at_1_per_μm_eV": 6.71, "onset_above_band_gap_eV": 0.13, "onset_of_direct_absorption_at_10_per_μm_eV": 7.69, "direct_absorption_at_589_nm_per_μm": 0, "efficiency_of_an_ideal_solar_cell_0.5_μm_thick_by_direct_absorption_percent": 0.0}, "structure": {"cell": {"a": 4.025, "b": 22.087, "c": 7.366}, "sites": [["Rb", "4c", 0, 0.0044, 0.25], ["Rb", "4c", 0, 0.8253, 0.25], ["Li", "4c", 0, 0.6512, 0.25], ["Cl", "4c", 0, 0.2092, 0.25], ["Cl", "8f", 0, 0.4132, 0.0039]], "relaxed_in": "r²SCAN+rVV10", "starting_structure": "a calculated one, made by putting other elements into a structure from the Materials Project or the Crystallography Open Database and relaxing it with the learned potential PET-OMat"}, "ground_state": {"method": "r²SCAN+rVV10", "program": "dft", "energy_above_hull_meV_per_atom": 2, "magnetic_order": "none"}, "notes_on_the_results": {"notes": ["Every transition is moved up by 0.73 eV, which makes the least direct gap 6.58 eV, as in HSE06. That is also its band gap.", "The transition across r²SCAN+rVV10's least direct gap, at Γ, is allowed: its Kane energy 2|p|²/m is 1.44 eV, as a mean over polarisations (0.00 along a, 0.00 along b and 4.3 along c).", "Some polarisation reaches 1 per μm at 6.60 eV, and at 6.77 eV all of them do, a spread of 0.17 eV. By axis, it is first reached at 6.73 eV along a, 6.77 eV along b and 6.60 eV along c.", "Up to 14 eV, the mean ε₂, smoothed by 0.1 eV, has peaks of 4.2 at 9.4 eV and 3.4 at 11.9 eV."]}, "run_times": {"this_property": ["HSE06 single point with band energies (12 atoms, 36 k-points, bands at 5 k-points): 19 s on 16 vCPUs (Intel Xeon).", "r²SCAN+rVV10 single point with independent-particle optics (12 atoms, 60 k-points, 30-point k-mesh for the optics, 106 bands, k·p interpolation between the k-points): 39 s on 4 vCPUs (Intel Xeon).", "r²SCAN+rVV10 single point with independent-particle optics (12 atoms, 60 k-points, 1 k-point for the optics, 37 empty bands): 24 s on 4 vCPUs (Intel Xeon).", "Together these used 9.3 vCPU-minutes."]}}